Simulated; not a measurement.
{"title": "Electromigration barriers: the Mo vacancy on Mo3Si(211)", "crystal": {"formula": "Mo3Si", "structure": "A15", "space group": "Pm-3n (223)", "r²SCAN conventional cell's edges in Å, and its angles": [4.884, 4.884, 4.884, 90.0, 90.0, 90.0]}, "face": "An ideal cut, bare and relaxed, with no search for a reconstruction or segregation. It has Mo and Si outermost. Of this plane's 3 ideal cuts it's the lowest in r²SCAN, at the exact composition. Those cuts are all between whole layers. A face with only part of its top layer wasn't among them, and can be lower.", "method": "Plane-wave PAW DFT, in a periodic slab of 80 atoms, 8.8 Å thick, with its lowest layers held, about 15 Å of vacuum and a dipole correction, at the perfect crystal's lattice at 0 K, with no spin–orbit coupling or zero-point energy. The learned potential PET-MAD proposed the starting structures, and gives none of the values. Structures and vibrations are r²SCAN's, without spin, with 0.25 eV of Gaussian smearing and k-points about 0.23 Å⁻¹ apart. Energies are single points on an interpolated mesh that is twice as fine, extrapolated from 0.15 eV of smearing to none, each with a search for lower electronic and magnetic states at 0.29 Å⁻¹. PBEsol and RPBE take those structures, scaled to their own volumes of the crystal. The smooth cutoff's middle is 450 eV in r²SCAN and 360 eV in the others.", "lab_check": "This method missed its lab check. The main method differed from 11 measured barriers of a metal's own adatom, on faces of Al, Cu, Ir, Rh and W, by 22% on average (9 too high), and gave no value for 1 more. Our limit for passing is 20%. Vacancies, formation energies and compounds' faces are unchecked.", "our_tests": "In r²SCAN, on pure metals, larger slabs moved 47 defects' easiest barriers on average by 5% of their mean size (0.29 eV at most, and 8 by over 10%), their formation energies by 10% (0.22 eV, and 22), and 39 activation energies by 4% (0.28 eV, and 7). Denser k-points moved barriers and activation energies by under 1% on average, and δD's prefactor by up to twofold. Compounds' faces weren't tested so. A search can miss a lower form or route. ", "about": "As this defect travels it carries 1 Mo atom the other way. A migration barrier is the highest saddle of the lowest route found on which the defect advances without end, over the lowest form that has the same atoms, which needn't lie on that route. How much it carries depends on its number too, so the activation energy adds its formation energy, with atoms taken from or given to the bulk. That is an effective energy at 300 °C, with the chemical potentials that the bulk's single defects set at the exact composition. δD is its number per area in equilibrium, with its vibrations' entropy, times its diffusion coefficient and an atom's volume, on a terrace with no steps or thermal expansion. Neither δD nor the activation energy is given where it forms for under 0.15 eV in this slab, since a face with so cheap a defect wouldn't stay as it was cut. Rates are from classical harmonic transition-state theory, with the forms in equilibrium with each other, and are poor for barriers under about 0.15 eV. All methods use r²SCAN's vibrations of all the free atoms, in which any mode under 0.8 THz counts as that, but for a saddle's unstable one. Diffusion is that of a walk on the listed hops. A hop with no prefactor of its own takes that of r²SCAN's limiting one, and a form with no vibrations of its own takes the entropy of r²SCAN's lowest. The walk's count of parallel paths can be threefold off. The temperatures stand for a working chip, an accelerated test and the hottest step in making its wiring, at zero pressure. The current's force isn't calculated here. Lengths are in Å, volumes in Å³, charges in e and moments in μB. Bader charges are rough, and are left out where the program found their basins unstable.", "search": {"about": "The potential tried hops of near atoms of either element into an empty site, and of two in a chain where one alone fell back. The defect had to stay within about 5 Å across, with at most three further misplaced atoms or empty sites, and no deeper than 1.6 Å. That width left out its displaced neighbours. A second search, from another seed, went on from the first. It sought no saddle over 7 eV. r²SCAN screened the likely hops by single points, and refined the lowest routes by climbing-image elastic bands.", "on the potential": {"forms": 44, "elastic bands": 185}, "in r²SCAN": {"single points": 12, "relaxations": 4, "elastic bands": 5}}, "effective formation energy of its lowest form, eV": {"RPBE": 0.5}, "supercell": [[6.9069, -8.4592, 0.0], [6.9069, 8.4592, 0.0], [0.0, 0.0, 24.0]], "top layers of the clean face, in r²SCAN": {"Si": {"mean Bader charge": -0.69}, "Mo": {"mean Bader charge": 0.15}}, "forms, with energies over each method's lowest": [{"form": 1, "energy, eV": {"r²SCAN": 0.0, "PBEsol": 0.0, "RPBE": 0.0}, "in r²SCAN": {"parts": [{"part": "Mo vacancy", "site's depth under the top": 0.0, "neighbours": {"Mo": "1 at 2.42, 1 at 2.67, 1 at 2.79, 1 at 2.99, 1 at 3.00, 1 at 3.22", "Si": "1 at 2.54, 1 at 2.69"}, "neighbours in the perfect cell": {"Mo": "1 at 2.39, 1 at 2.64, 1 at 2.86, 1 at 2.95, 1 at 2.99, 1 at 3.09", "Si": "1 at 2.60, 1 at 2.67"}, "neighbours' mean Bader charges": {"Mo": 0.19, "Si": -0.6}}], "structure": {"elements, in order": "Si8Mo24Si12Mo35", "positions": [[6.9069, -7.0493, 6.9985], [6.9069, -2.8197, 6.9985], [3.4535, 4.2296, 8.9923], [3.4535, 0.0, 8.9923], [6.9069, 1.4099, 6.9985], [6.9069, 5.6395, 6.9985], [3.4535, -4.2296, 8.9923], [10.3604, 0.0, 8.9923], [2.5901, 0.7049, 6.5], [4.3168, 4.9345, 6.5], [12.0871, -0.7049, 6.9985], [8.6336, -4.9345, 6.9985], [9.497, -2.1148, 7.4969], [4.3168, 2.1148, 7.4969], [6.0435, 3.5247, 8.4939], [7.7703, -0.7049, 8.4939], [1.7267, 2.1148, 8.9923], [5.1802, 6.3444, 8.9923], [6.0435, 0.7049, 9.4908], [7.7703, -3.5247, 9.4908], [9.497, 0.7049, 6.5], [4.3168, -3.5247, 6.5], [5.1802, -0.7049, 6.9985], [8.6336, 3.5247, 6.9985], [2.5901, -2.1148, 7.4969], [11.2237, 2.1148, 7.4969], [6.0435, -4.9345, 8.4939], [0.8634, -0.7049, 8.4939], [8.6336, 2.1148, 8.9923], [5.1802, -2.1148, 8.9923], [12.9504, 0.7049, 9.4908], [7.7703, 4.9345, 9.4908], [6.8866, -1.4182, 10.9859], [6.9382, -5.6483, 10.9825], [3.4246, 1.4168, 13.0099], [10.3438, -2.8002, 12.9265], [7.0168, -4.2825, 14.9585], [13.7091, -0.0241, 14.8325], [6.9113, 7.0555, 10.9996], [6.927, 2.8125, 10.9781], [10.3901, 1.4134, 12.9548], [3.4413, -2.8215, 12.9389], [6.9394, 4.1607, 14.905], [6.8442, -0.0742, 14.9275], [9.4931, -2.0997, 10.4641], [4.3129, 2.119, 10.4815], [5.169, 4.9216, 10.9801], [1.7458, 0.6806, 11.0108], [9.4876, -4.9269, 11.5002], [11.2237, -0.7017, 11.488], [6.0768, 0.7192, 12.4564], [7.7303, -3.5123, 12.4741], [8.5904, -0.7733, 12.9921], [5.2244, 3.4621, 12.966], [5.9783, 6.347, 13.4728], [7.8156, -6.326, 13.4969], [9.6459, -4.7908, 14.4242], [11.0767, -0.5979, 14.4457], [5.1506, 1.9859, 14.8664], [8.6497, -2.1766, 14.9552], [4.4546, 5.0664, 15.2261], [2.5844, -2.1065, 10.4736], [11.2305, 2.1306, 10.4726], [5.1886, -3.5477, 10.9982], [8.6437, 0.6926, 10.989], [9.501, 3.5139, 11.5045], [4.3061, -0.6958, 11.4877], [12.998, 0.719, 12.443], [7.7297, 4.9394, 12.4602], [1.7173, -0.7664, 13.0754], [5.2373, -4.9951, 13.0195], [5.9274, -2.0822, 13.5056], [7.8335, 2.0951, 13.5043], [9.6385, 3.6268, 14.4493], [4.1959, -0.5774, 14.4015], [12.0466, 2.0353, 14.971], [8.692, 6.1409, 14.9174], [9.3375, 0.8211, 15.2565], [4.5064, -3.4596, 15.2534]]}}}, {"form": 2, "energy, eV": {"r²SCAN": 0.28, "PBEsol": 0.31, "RPBE": 0.23}, "in r²SCAN": {"parts": [{"part": "Mo vacancy", "site's depth under the top": 0.3}]}}, {"form": 3, "energy, eV": {"r²SCAN": 1.33, "PBEsol": 1.43, "RPBE": 1.24}, "in r²SCAN": {"parts": [{"part": "Mo vacancy", "site's depth under the top": 0.8}]}}], "hops, with energies likewise": [{"hop": 1, "from form": 3, "to form": 1, "moves": ["Mo goes 2.28 Å, from Mo's site to Mo's site"], "saddle, eV": {"r²SCAN": 1.74, "PBEsol": 1.76, "RPBE": 1.62}}, {"hop": 2, "from form": 1, "to form": 3, "moves": ["Mo goes 2.97 Å, from Mo's site to Mo's site"], "saddle, eV": {"r²SCAN": 1.96, "PBEsol": 2.04, "RPBE": 1.81}, "r²SCAN Vineyard prefactor from form 1, THz": 53.0}, {"hop": 3, "from form": 2, "to form": 3, "moves": ["Mo goes 2.72 Å, from Mo's site to Mo's site"], "saddle, eV": {"r²SCAN": 2.01, "PBEsol": 2.16, "RPBE": 1.87}}, {"hop": 4, "from form": 1, "to form": 2, "moves": ["Mo goes 4.35 Å, from Mo's site to Mo's site"], "saddle, eV": {"r²SCAN": 2.85, "PBEsol": 3.0, "RPBE": 2.62}, "r²SCAN Vineyard prefactor from form 1, THz": 13.0}], "directions": {"along [01-1]": {"the hops in one period of r²SCAN's route, each in some orientation and sense": [4, 3, 1], "limiting hop": {"r²SCAN": 4, "PBEsol": 4, "RPBE": 4}, "migration barrier, eV": {"r²SCAN": 2.85, "PBEsol": 3.0, "RPBE": 2.62, "spread": "0.37 eV, or 13% of their mean size"}, "activation energy, with its formation, eV": {"r²SCAN": 3.41, "PBEsol": 3.56, "RPBE": 3.12, "spread": "0.43 eV, or 13% of their mean size"}, "rates": {"r²SCAN unstable mode, i THz": 2.6, "r²SCAN Vineyard prefactor from form 1, in the fixed cell, THz": 13.0, "log10 of the passages over one such saddle each way, per second, over the number of defects in the lowest form": {"100 °C": {"r²SCAN": -25.4, "PBEsol": -27.4, "RPBE": -22.3, "spread": 5.1}, "300 °C": {"r²SCAN": -11.9, "PBEsol": -13.2, "RPBE": -10.0, "spread": 3.2}, "400 °C": {"r²SCAN": -8.2, "PBEsol": -9.3, "RPBE": -6.5, "spread": 2.8}}}, "log10 of the defect's own diffusion coefficient at 300 °C, in cm²/s": {"r²SCAN": -26.3, "PBEsol": -27.6, "RPBE": -24.3}, "log10 of δD, in cm³/s": {"100 °C": {"r²SCAN": -55.2, "PBEsol": -57.2, "RPBE": -51.3, "spread": 5.9}, "300 °C": {"r²SCAN": -39.1, "PBEsol": -40.4, "RPBE": -36.6, "spread": 3.8}, "400 °C": {"r²SCAN": -34.6, "PBEsol": -35.7, "RPBE": -32.5, "spread": 3.2}}, "limiting saddle, in r²SCAN": {"moving atoms": [{"element": "Mo", "off the straight line": 0.87, "neighbours": {"Mo": "1 at 2.32", "Si": "1 at 2.44, 1 at 2.48"}, "Bader charge": 0.13, "moment": 0.55}], "structure": {"elements, in order": "Si8Mo24Si12Mo35", "positions": [[6.9069, -7.0493, 6.9985], [6.9069, -2.8197, 6.9985], [3.4535, 4.2296, 8.9923], [3.4535, 0.0, 8.9923], [6.9069, 1.4099, 6.9985], [6.9069, 5.6395, 6.9985], [3.4535, -4.2296, 8.9923], [10.3604, 0.0, 8.9923], [2.5901, 0.7049, 6.5], [4.3168, 4.9345, 6.5], [12.0871, -0.7049, 6.9985], [8.6336, -4.9345, 6.9985], [9.497, -2.1148, 7.4969], [4.3168, 2.1148, 7.4969], [6.0435, 3.5247, 8.4939], [7.7703, -0.7049, 8.4939], [1.7267, 2.1148, 8.9923], [5.1802, 6.3444, 8.9923], [6.0435, 0.7049, 9.4908], [7.7703, -3.5247, 9.4908], [9.497, 0.7049, 6.5], [4.3168, -3.5247, 6.5], [5.1802, -0.7049, 6.9985], [8.6336, 3.5247, 6.9985], [2.5901, -2.1148, 7.4969], [11.2237, 2.1148, 7.4969], [6.0435, -4.9345, 8.4939], [0.8634, -0.7049, 8.4939], [8.6336, 2.1148, 8.9923], [5.1802, -2.1148, 8.9923], [12.9504, 0.7049, 9.4908], [7.7703, 4.9345, 9.4908], [6.8744, -1.4175, 10.9805], [6.9039, -5.6383, 10.9615], [3.43, 1.4277, 12.9902], [10.3302, -2.8169, 12.9422], [7.0555, -4.0047, 14.8946], [13.7751, -0.1958, 14.8901], [6.9004, 7.0619, 11.008], [6.9195, 2.8203, 10.9739], [10.4078, 1.4431, 12.9983], [3.4544, -2.8158, 12.9349], [6.8882, 4.1691, 14.9231], [6.8154, -0.0407, 14.925], [9.4928, -2.092, 10.4575], [4.3179, 2.1164, 10.4799], [5.1698, 4.9343, 10.9787], [1.7408, 0.6864, 10.982], [9.5096, -4.908, 11.4688], [11.2132, -0.6931, 11.4962], [6.0616, 0.7287, 12.4544], [7.7529, -3.5008, 12.4521], [8.5774, -0.7415, 12.9847], [5.2027, 3.4734, 12.9673], [5.9424, 6.3472, 13.48], [7.8263, -6.2653, 13.4119], [9.6229, -4.8497, 14.5187], [11.0249, -0.5857, 14.4703], [5.114, 2.0217, 14.8897], [8.7527, -2.1086, 14.9902], [4.4225, 5.1032, 15.2699], [2.5846, -2.1099, 10.4657], [11.2152, 2.1229, 10.4791], [5.185, -3.5832, 11.0579], [8.6411, 0.698, 10.9923], [9.4865, 3.5183, 11.4982], [4.2982, -0.6944, 11.4739], [12.9652, 0.7154, 12.4682], [7.7163, 4.9449, 12.4745], [1.7259, -0.7728, 13.0156], [5.2314, -5.032, 13.1247], [5.9328, -2.04, 13.5047], [7.8044, 2.1123, 13.4824], [9.606, 3.6323, 14.4112], [4.1833, -0.5634, 14.3994], [14.1316, 2.136, 15.6476], [8.6511, 6.1468, 14.8843], [9.247, 0.7777, 15.2717], [4.4655, -3.5223, 15.2201]]}}}, "across [01-1]": {"the hops in one period of r²SCAN's route, each in some orientation and sense": [2, 1, 2, 1], "limiting hop": {"r²SCAN": 2, "PBEsol": 2, "RPBE": 2}, "migration barrier, eV": {"r²SCAN": 1.96, "PBEsol": 2.04, "RPBE": 1.81, "spread": "0.23 eV, or 12% of their mean size"}, "activation energy, with its formation, eV": {"r²SCAN": 2.52, "PBEsol": 2.6, "RPBE": 2.31, "spread": "0.29 eV, or 12% of their mean size"}, "rates": {"r²SCAN unstable mode, i THz": 1.7, "r²SCAN Vineyard prefactor from form 1, in the fixed cell, THz": 53.0, "log10 of the passages over one such saddle each way, per second, over the number of defects in the lowest form": {"100 °C": {"r²SCAN": -12.7, "PBEsol": -13.8, "RPBE": -10.7, "spread": 3.1}, "300 °C": {"r²SCAN": -3.5, "PBEsol": -4.2, "RPBE": -2.2, "spread": 2.0}, "400 °C": {"r²SCAN": -0.9, "PBEsol": -1.5, "RPBE": 0.2, "spread": 1.7}}}, "log10 of the defect's own diffusion coefficient at 300 °C, in cm²/s": {"r²SCAN": -18.3, "PBEsol": -19.0, "RPBE": -17.0}, "log10 of δD, in cm³/s": {"100 °C": {"r²SCAN": -42.9, "PBEsol": -44.1, "RPBE": -40.1, "spread": 4.0}, "300 °C": {"r²SCAN": -31.1, "PBEsol": -31.8, "RPBE": -29.3, "spread": 2.5}, "400 °C": {"r²SCAN": -27.8, "PBEsol": -28.4, "RPBE": -26.2, "spread": 2.2}}, "limiting saddle, in r²SCAN": {"moving atoms": [{"element": "Mo", "off the straight line": 0.52, "neighbours": {"Mo": "1 at 2.41, 1 at 2.53, 1 at 2.71", "Si": "1 at 2.44"}, "Bader charge": -0.02}], "structure": {"elements, in order": "Si8Mo24Si12Mo35", "positions": [[6.9069, -7.0493, 6.9985], [6.9069, -2.8197, 6.9985], [3.4535, 4.2296, 8.9923], [3.4535, 0.0, 8.9923], [6.9069, 1.4099, 6.9985], [6.9069, 5.6395, 6.9985], [3.4535, -4.2296, 8.9923], [10.3604, 0.0, 8.9923], [2.5901, 0.7049, 6.5], [4.3168, 4.9345, 6.5], [12.0871, -0.7049, 6.9985], [8.6336, -4.9345, 6.9985], [9.497, -2.1148, 7.4969], [4.3168, 2.1148, 7.4969], [6.0435, 3.5247, 8.4939], [7.7703, -0.7049, 8.4939], [1.7267, 2.1148, 8.9923], [5.1802, 6.3444, 8.9923], [6.0435, 0.7049, 9.4908], [7.7703, -3.5247, 9.4908], [9.497, 0.7049, 6.5], [4.3168, -3.5247, 6.5], [5.1802, -0.7049, 6.9985], [8.6336, 3.5247, 6.9985], [2.5901, -2.1148, 7.4969], [11.2237, 2.1148, 7.4969], [6.0435, -4.9345, 8.4939], [0.8634, -0.7049, 8.4939], [8.6336, 2.1148, 8.9923], [5.1802, -2.1148, 8.9923], [12.9504, 0.7049, 9.4908], [7.7703, 4.9345, 9.4908], [6.9038, -1.4211, 10.9854], [6.909, -5.6543, 10.9872], [3.4723, 1.3748, 12.8148], [10.3094, -2.8873, 12.8875], [6.8638, -4.2726, 14.8953], [13.7616, 0.0045, 14.878], [6.8854, 7.0593, 11.0061], [6.909, 2.8159, 10.9939], [10.3985, 1.4072, 12.9562], [3.4288, -2.8168, 12.9477], [6.97, 4.2086, 14.9139], [6.8649, -0.176, 14.9218], [9.5038, -2.0939, 10.4602], [4.3261, 2.1267, 10.4588], [5.1748, 4.9176, 10.996], [1.7247, 0.6896, 11.0006], [9.4554, -4.9344, 11.4116], [11.2387, -0.7073, 11.5364], [6.088, 0.7158, 12.469], [7.7229, -3.5306, 12.4505], [8.5923, -0.7981, 13.0112], [5.1491, 3.4676, 13.0439], [5.9486, 6.3264, 13.5461], [8.0056, -6.2232, 13.5547], [9.9168, -6.6205, 15.1685], [11.0566, -0.6377, 14.4585], [5.4124, 1.9762, 15.0181], [8.7852, -2.4623, 14.8651], [4.3418, 4.8397, 15.0891], [2.573, -2.1, 10.4817], [11.2216, 2.1214, 10.4752], [5.169, -3.544, 10.9867], [8.649, 0.6737, 11.0015], [9.4921, 3.5175, 11.5053], [4.3216, -0.7213, 11.4788], [13.0626, 0.7576, 12.5035], [7.722, 4.9475, 12.4723], [1.7076, -0.7632, 13.0575], [5.2085, -5.0108, 12.9939], [5.9174, -2.1012, 13.479], [7.8419, 2.1288, 13.479], [9.6457, 3.6415, 14.4641], [4.1742, -0.5013, 14.4435], [12.0631, 2.0253, 14.9644], [8.659, 6.2504, 14.9527], [9.323, 0.8063, 15.2202], [4.4284, -3.348, 15.2712]]}}}}, "for reference, copper's vacancy on (111), calculated alike": {"migration barrier, eV": {"r²SCAN": 0.74, "PBEsol": 0.75, "RPBE": 0.63}, "activation energy, with its formation, eV": {"r²SCAN": 1.61, "PBEsol": 1.68, "RPBE": 1.35}}, "doubts": ["Some of these results are doubtful; see the notes after them."], "notes_on_the_results": {"doubts": ["In r²SCAN the Si adatom on (211) forms for under 0.15 eV, so in equilibrium this face wouldn't stay as it was cut."]}, "run_times": ["r²SCAN relaxation of the crystal, and its stresses in each functional, in the DFT code (8 atoms): 29 s on 16 vCPUs (AMD EPYC).", "r²SCAN relaxation of the clean face in the DFT code (40 atoms): 41 s on 16 vCPUs (AMD EPYC).", "r²SCAN relaxation, 5 runs (79 to 80 atoms): 10 to 15 s each on one H100.", "r²SCAN single point, with a search for lower electronic states, in the DFT code, 8 runs (79 to 80 atoms): 36 to 82 s each on one H100.", "PBEsol single point, with a search for lower electronic states, in the DFT code (80 atoms): 177 s on 16 vCPUs (AMD EPYC).", "RPBE single point, with a search for lower electronic states, in the DFT code (80 atoms): 181 s on 16 vCPUs (AMD EPYC).", "r²SCAN vibrations in the DFT code (80 atoms): 3,057 s on 16 vCPUs (AMD EPYC).", "search for forms and paths on a learned potential (79 atoms): 847 s on 16 vCPUs (AMD EPYC).", "r²SCAN single points on proposed structures in the DFT code, 3 runs (79 atoms): 14 to 23 s each on one H100.", "r²SCAN climbing-image elastic band in the DFT code, 5 runs (79 atoms): 33 to 62 s each on one H100.", "PBEsol single point, with a search for lower electronic states, in the DFT code, 7 runs (79 atoms): 15 to 21 s each on one H100.", "RPBE single point, with a search for lower electronic states, in the DFT code, 7 runs (79 atoms): 17 to 24 s each on one H100.", "r²SCAN vibrations, for some of the atoms, in the DFT code, 9 runs (79 atoms): 159 to 190 s each on one H100.", "search for forms and paths on a learned potential (79 atoms): 594 s on 32 vCPUs (Intel Xeon)."]}